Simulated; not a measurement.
{"formula": "Ta3V3C", "space_group": "Fd-3m", "property": "optical response and colour of a metal", "method": {"name": "r²SCAN", "program": "dft", "known_error": "In our tests on 21 metals, its reflectance near 633 nm missed the measured one by 4 percentage points in the median, but by 19 to 28 in copper, TiN and AuAl₂, and in an earlier test by 38 in VN."}, "notes": ["The spectrum is that of independent particles, without local fields or spin–orbit coupling. The free electrons' damping isn't calculated, but taken as 0.1 eV. The transitions between bands are smeared by 0.1 eV, and their lifetimes, which would smooth peaks and dips, are left out.", "A reflectance is a flat surface's at normal incidence, and the colour is that of its mirror reflection in daylight. They and ε are means over polarisations. The film is free-standing and has that mean ε, and the sunlight is AM1.5G. The sphere is far smaller than the wavelength, and a value for a range is a mean over photon energy.", "The lowest plasmon is taken as the first energy at which ε₁ rises through zero with an ε₂ under 2, or under 5 if that zero is sharp. The strongest peak of energy loss can lie far higher. Over 8 eV ε₁ often grazes zero, so the plasmon can be many eV wide, and another zero could have counted. Its energy hasn't been tested against measurement."], "values": {"unscreened_plasma_energy_of_free_electrons_eV": 1.78, "lowest_plasmon_eV": 21.56, "interband_onset_eV": null, "reflectance_percent": {"450 nm": 55, "550 nm": 60, "633 nm": 60, "650 nm": 60}, "permittivity_at_633_nm": {"ε1": 3.8, "ε2": 34}, "interband_ε2": {"0.5 eV": 81, "0.75 eV": 60, "1 eV": 55, "1.25 eV": 31, "1.5 eV": 30, "2 eV": 33, "3 eV": 18, "5 eV": 12}, "colour_CIELAB": {"L*": 81, "a*": -1, "b*": 4, "C*": 4}, "sunlight_absorbed_by_an_opaque_piece_percent": 40, "daylight_through_a_10_nm_film_percent": 15, "absorption_of_a_small_sphere_in_water_um2_per_um3": {"400 to 700 nm": 11, "700 to 1350 nm": 3.8}, "mean_interband_ε2_from_800_to_2500_nm": 49}, "structure": {"origin_choice": 2, "cell": {"a": 11.684}, "sites": [["Ta", "48f", 0.4356, 0.125, 0.125], ["V", "16c", 0, 0, 0], ["V", "32e", 0.2054, 0.2054, 0.2054], ["C", "16d", 0.5, 0.5, 0.5]], "relaxed_in": "r²SCAN", "starting_structure": "a calculated one from the Alexandria database"}, "ground_state": {"method": "r²SCAN", "program": "dft", "energy_above_hull_meV_per_atom": 22, "magnetic_order": "none"}, "notes_on_the_results": {"notes": ["The mean ε₁ first rises through zero at 1.20 eV, but with an ε₂ of 34 that is too damped to count as a plasmon. The lowest zero that is sharp, or has little loss, is the plasmon at 21.56 eV.", "The mean ε₂ of the transitions between bands is already over 1 at 0.3 eV, the lowest energy that is looked at, so no onset is given. A clear window, in which it stays under 1 just above the plasmon, is looked for only where the plasmon lies under 5 eV.", "The absorption of a small sphere of it in water has no strong, clear peak between 0.5 and 5 eV, but rises to 46 μm² per μm³ by 5 eV. The sphere's plasmon needs ε₁ near −3.5 and a small ε₂."]}, "run_times": {"this_property": ["r²SCAN single point with independent-particle optics (28 atoms, 6×6×6 k-mesh, 407 bands, k·p interpolation between the k-points): 3.4 min on 4 vCPUs (AMD EPYC)."]}}